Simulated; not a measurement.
{"formula": "KFeTi2O6", "space_group": "C2/c", "property": "Bader charges", "method": {"name": "r²SCAN+U (U = 2.5 eV on Fe and 1.4 eV on Ti), with Bader's analysis of the density", "program": "our DFT code", "known_error": "In our tests on over 100 crystals, our DFT code's and VASP's mean charges of an element differed by 0.01 e in the median, and by about 0.3 e at most, in perchlorates, where our DFT code's match a calculation with all the electrons."}, "notes": ["Sites are numbered by element in the order of the structure's list, and are given only where an element's atoms differ by 0.05 e or more.", "A Bader charge is not an oxidation state: in a salt it's usually smaller, and in an alloy it also counts how the atoms share the space.", "Our own script averages the atoms' charges, and gives any maximum of the density on a bond between two like atoms of a non-metal or metalloid to those atoms.", "The remaining notes are on the crystal's structure and ground state.", "In our tests on oxides, the gap in r²SCAN with a U missed measured ones by 0.5 eV on average, and was about as often too wide as too narrow.", "r²SCAN+U can choose the wrong magnetic order, or give one to a crystal that really has none."], "structure": {"cell": {"a": 9.259, "b": 11.535, "c": 6.235, "beta": 112.7}, "sites": [["K", "4e", 0, 0.105, 0.25], ["Fe", "4e", 0, 0.7999, 0.25], ["Ti", "8f", 0.142, 0.422, 0.1599], ["O", "8f", 0.0801, 0.2825, 0.0278], ["O", "8f", 0.1174, 0.4605, 0.4444], ["O", "8f", 0.1471, 0.096, 0.7196]], "relaxed_in": "r²SCAN+U (U = 2.5 eV on Fe and 1.4 eV on Ti)", "starting_structure": "a calculated one from the Alexandria database"}, "values": {"mean_charges_e": {"K": 0.87, "Fe": 1.87, "Ti": 2.33, "O": -1.23}, "charges_of_unlike_sites_e": {"O1": -1.21, "O2": -1.26, "O3": -1.22}, "mean_basin_volumes_Å3": {"K": 19.4, "Fe": 10.2, "Ti": 7.9, "O": 17.5}}, "ground_state": {"method": "r²SCAN+U", "program": "our DFT code", "energy_above_hull_meV_per_atom": 75, "magnetic_order": "antiferromagnetic"}, "notes_on_the_results": {"notes": ["The basins leave out 2% of the cell, where the density is under 0.001 electrons per bohr³."]}, "run_times": {"this_property": ["Our DFT code, r²SCAN+U single point with Bader charges (40 atoms, 72 k-points, spin-polarised): 40 s on 16 vCPUs (AMD EPYC)."]}}